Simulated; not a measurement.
{"title": "Selective deposition: HfCl₄ [hafnium tetrachloride] on a layer of the inhibitor SiMe₂(tBu)(NMe₂) [(tert-butyl)(dimethylamino)dimethylsilane] on amorphous SiO₂ with 4.1 OH per nm²", "layer": {"each_molecule_binds_by": "SiMe₂(tBu)(NMe₂) + H* → SiC₆H₁₅* + C₂H₇N", "molecules_in_the_full_cell": 3, "molecules_per_nm2": 2.1, "note": "The layer is taken as given here, whether or not it would form and last at a process's temperature."}, "notation": "A star marks what is bound to the surface, and an inhibitor's group is written as its formula in square brackets.", "series": [{"series": "Selective deposition: HfCl₄ [hafnium tetrachloride] on a layer of SiMe₂(tBu)(NMe₂) [(tert-butyl)(dimethylamino)dimethylsilane] on each surface", "what_changes": "the surface"}, {"series": "Selective deposition: each precursor on a layer of SiMe₂(tBu)(NMe₂) [(tert-butyl)(dimethylamino)dimethylsilane] on amorphous SiO₂ with 4.1 OH per nm²", "what_changes": "the precursor"}, {"series": "Selective deposition: HfCl₄ [hafnium tetrachloride] on a layer of each inhibitor on amorphous SiO₂ with 4.1 OH per nm²", "what_changes": "the inhibitor"}], "method": {"slab": "The slab was cut from a glass that the learned potential PET-MAD-S 1.6 quenched from the melt, and that r²SCAN+rVV10 relaxed to zero stress. Its lower part is held, and the cut bonds there are capped with H or OH. That potential chose which silanols to condense, and annealed the top, and r²SCAN+rVV10 then chose among several forms. Learned potentials proposed the layer's packing. For this record DFT relaxed all but the 34 held atoms of the slab's 164 (Si₃₂C₁₈H₅₄O₆₀), in a periodic cell of 12.05 by 12.04 Å at 91° (1.45 nm²) that is 30 Å high. Those atoms and that height are the full layer's.", "dft": "Plane-wave PAW DFT, with a cutoff of 540 eV (around which the plane waves fade out), the Γ point alone, Gaussian smearing of 0.01 eV and a dipole correction. Each gas is one molecule in a box, at the same cutoff. Structures were converged on r²SCAN+rVV10's own forces, to 0.05 eV/Å, or at worst 0.1, unless a doubt says otherwise, by our optimiser, in which a learned potential only chooses the next point. Each energy is then a single point with a search for lower electronic states, magnetic ones included. The values in HSE06-D3(BJ), optB88-vdW, rev-vdW-DF2 and ωB97M-V are such single points on r²SCAN+rVV10's structures, and not those methods' own minima or saddles.", "search": "The structures were proposed by the potential PET-MAD (PET-MAD-S 1.6, learned from r²SCAN without spin), with D3(BJ) added. For binding, the whole precursor was dropped on the layer from up to 32 starts, and the lowest were briefly annealed with the layer. A reaction's own start counts as bound too, unless the potential's way in to it has a hump that would hinder it. A lower start behind such a hump is noted, or listed as a reaction if it binds by over 1.8 eV. Each search's energies count from the lowest, in DFT, of a few forms of the layer alone, among them any lower one that it had itself made. These reactions were searched, unless a note says otherwise: the sort that is fastest on the clean face and up to two others, at the roomiest places that the layer leaves, and the likeliest of a few sorts of attack on the inhibitor. For each, the precursor was lowered into the layer from up to 32 starts, held with its bonds half made, and annealed. The lowest structures were climbed to saddles, or scanned along those bonds. Where the top was low, the precursor was also drawn back out by stages, to look for a higher point on its way in. DFT then converged the best path's top and its products, but didn't follow the path between them. A saddle has a negative curvature in DFT along the reacting bonds, and may have soft unstable motions besides. Where none was reached, the top is a structure that springs held, without the springs' energy, which can lie above or below the true saddle. Where the way in has a top too, the values are for the one whose free energy at 500 K is estimated to be higher, and each rate takes whichever is higher by its own method and temperature. A second learned potential also annealed some of the best structures, and its structure is used where DFT found that clearly lower. A lower pose or path, or another reaction altogether, may exist.", "states": "All of these are r²SCAN+rVV10's, unless a key names another method. An atom's number is its place in the cell, and a bonded neighbour is any atom within about 1.3 times the sum of the covalent radii, which at a saddle can be a mere contact. Energies count from the surface before the step, with any arriving gas far away. A slab's gap and edges are those of the whole thin slab at its k-points, surface states and underside included, so they aren't the material's own. The dipole is the whole cell's, and is positive where its positive end is on top. The room above a site is the mean distance to the inhibitors' nearest heavy atom from points 1.5, 3 and 4.5 Å above it, each counted up to 6 Å. Positions are those of the precursor and the atoms that hold it, with the vacuum along +z.", "rates": "Rates are by transition-state theory, from each named method's energies on r²SCAN+rVV10's structures, with a value for each temperature. The spread is the range of the methods' logarithms. rev-vdW-DF2 and optB88-vdW are close kin, so their agreement shows little. Gases are ideal, with their translation, rigid rotation, symmetry number and spin. Calculated vibrations are r²SCAN+rVV10's harmonic ones, of the whole molecule and of the surface's light atoms that it engages. A small imaginary one counts as real, and any under 50 cm⁻¹ is raised to that. Vibrations from the clean face are r²SCAN+rVV10's harmonic ones for the same sort of state without the inhibitor, so they leave out any entropy that crowding takes. Estimated vibrations come from a rule of ours, which turns a gas's rigid motions into soft vibrations and is fitted to calculated ones, so their prefactors are only typical ones. On 919 calculated states, most of them outside that fit, it misses the free energy's thermal part by 12% on average (about 13-fold in a rate at 280 °C), and by far more with bulky ligands, so it's shifted to match a like calculated state where there is one. Every site is taken to cover 0.2 nm², to match the calculated one, to ignore its neighbours and to trap each molecule that strikes it while it's empty. Desorption follows from that by detailed balance. “At once” marks a constant over kT/h, about 10¹³ s⁻¹, where this theory fails and no spread is given. A reaction's rate is how fast an unreacted site is converted for good, if that were its only reaction. A product can fall back until its by-product leaves, or until a further step uses it up, which is assumed to take a second. Only the time that a site spends unreacted is counted, so a rate can exceed that step's. The rate includes the wait for a molecule, so it can't exceed the collisions, and methods that all reach that limit may still differ on the barrier. Tunnelling, other conformers and a weakly bound molecule's free gliding are left out, so the spread isn't the whole error. These are single steps on an ideal face, and not rates of growth."}, "known_errors": ["This method's transition states missed our check against measurements: r²SCAN+rVV10 put 18 of 19, mostly of small molecules on silicon and metals, lower against the gas than experiments do, and was off by 0.38 eV on average (76% of their mean size, or 3.7 decades in a rate at 250 °C), and rev-vdW-DF2 by 0.30 eV (59%). A second check judged r²SCAN+rVV10's mean errors by pass marks that we fixed beforehand. Its measurements are mostly of small molecules, and its desorptions mostly of weakly bound ones, near 200 K. The 55 free-energy barriers to desorption from metals were 22% off, mostly too high, which passes, but is no better than guessing one value for all (rev-vdW-DF2 was 30% off, mostly too low, and misses). Without Au and Ag r²SCAN+rVV10's error is 32%, which would miss. The 31 on bare oxides and graphite were 18% off, which passes (rev-vdW-DF2 was 29% off, and misses). The 20 prefactors of desorption were 1.5 decades off, mostly too high, which only just passes, but is no better than guessing one value for all. The 16 free-energy barriers to a first reaction on metals were 26% off, mostly too low, which misses (rev-vdW-DF2 was 26% off, mostly too low, and misses). The 14 free-energy barriers to a layer's decomposition on metals were 51% off, mostly too high, which misses, and is no better than guessing one value for all (rev-vdW-DF2 was 50% off, and misses). The worst was four times too high, in a perfect layer that left its fragments no free site, and 3 more layers gave no value. The 10 chances that a precursor reacts at a collision were 4.2 decades off, too high in 8, which misses, and is no better than guessing one value for all (rev-vdW-DF2 was 4.0 decades off, too high in 8, and misses). About half of those references are our estimates from the dose that saturates a face, whereas the calculation is for its best site. The 12 chances that H₂ or CH₄ reacts at a collision with a metal were 1.6 decades off, too high in 12, which passes (rev-vdW-DF2 was 1.0 decades off, too high in 10, and passes). The 43 full layers' densities were 27% off, which misses. On metals the outcome was right for 42 of 43 molecules that react on heating, and 18 of 27 that leave whole, which misses. Another 5 of its slowest cases hadn't ended. No rate was checked for a precursor of Mo, Ru or Hf, on a native oxide, or for any precursor on a layer.", "The layer is one packing in a small periodic cell, on an ideal slab, and a missing molecule repeats in every cell. A real layer has a range of gaps, and boundaries and dirt, and can spread aside to make room. A co-reactant can also change it, as by hydrolysing a silane's remaining ligands. So these numbers don't say whether a real film grows. No barrier in a layer has been checked against a measurement.", "Forty cases on layers were searched again, from another seed and with twice the effort. In r²SCAN+rVV10, 76 bound states moved by 0.06 eV on average (5% of the binding), and three were lower by 0.2 to 0.9 eV. 126 reactions' tops moved by 0.15 eV (13% of their mean distance from the gas's level): 12 were lower by 0.2 to 1.3 eV, and 14 higher by 0.2 to 1.0. So the fastest rate at 250 °C moved over a hundredfold on 17 of 75 faces. Both searches share their potentials and their rules for sites, and can miss the same path.", "Outside the rates, energies are electronic ones, extrapolated to no smearing, with no zero-point, thermal or entropy terms and no spin–orbit coupling. They hold for this slab and coverage, and the slab's size wasn't varied for this case.", "These are calculated steps on ideal slabs, and no forecast of whether or where a film grows, even where the methods agree. A rule that we built on such steps called 22 of 50 published cases of selective deposition rightly (44%), where always saying “no selectivity” gets 25.", "The SiO₂ slab isn't in its lowest form. The values here count from the slab as it was prepared, unless they say otherwise."], "doubts": ["This is one patch of 1.5 nm² of one glass, whose sites differ from each other and from other patches'. It has strained small rings, and hollows about 5 Å deep."], "on_the_full_layer": {"the_layer_alone": {"room_above_the_roomiest_site_Å": 4.0, "gap_eV": {"r²SCAN+rVV10": 4.88, "HSE06-D3(BJ)": 5.75}, "band_edges_from_the_vacuum_eV": {"r²SCAN+rVV10": {"highest_filled": -6.37, "lowest_empty": -1.49}, "HSE06-D3(BJ)": {"highest_filled": -6.97, "lowest_empty": -1.22}}, "dipole_e_Å": -0.16}, "binding": {"value": {"quantity": "adsorption energy of the whole precursor, which is negative where it binds", "eV": {"r²SCAN+rVV10": -0.77, "HSE06-D3(BJ)": -0.84, "optB88-vdW": -0.86, "rev-vdW-DF2": -0.52, "ωB97M-V": -0.96}, "agreement": "The slab's 5 methods with dispersion agree on the sign, and span 0.44 eV, or 57% of r²SCAN+rVV10's value."}, "held_by": "bonding of its Hf to the face's O", "shortest_distances_Å": {"its Hf to the face's O": 2.37}, "height_of_its_Hf_above_the_undisturbed_layer's_highest_heavy_atom_Å": -1.5, "bader_charge_of_the_bound_molecule_e": -0.04}, "reactions": [{"sort": "exchange of its Cl with the face's O–H", "equation": "O–H* + HfCl₄ → O–HfCl₃* + HCl", "outcome": "DFT converged a saddle, which in the learned potential leads from the whole precursor to the products. On the way in between the inhibitors, the potential found no hump that lay above both its own top of the reaction and a level 1.1 eV under the gas.", "values": [{"quantity": "energy of the saddle, from the layer and the gas apart", "eV": {"r²SCAN+rVV10": 0.06, "HSE06-D3(BJ)": 0.02, "optB88-vdW": -0.07, "rev-vdW-DF2": 0.24, "ωB97M-V": -0.02}, "agreement": "The slab's 5 methods with dispersion disagree on the sign, and span 0.31 eV, about a value near zero."}, {"quantity": "barrier, from the bound precursor to the saddle", "eV": {"r²SCAN+rVV10": 0.83, "HSE06-D3(BJ)": 0.85, "optB88-vdW": 0.8, "rev-vdW-DF2": 0.76, "ωB97M-V": 0.93}, "agreement": "The slab's 5 methods with dispersion span 0.17 eV, or 20% of r²SCAN+rVV10's value."}, {"quantity": "that top less the same reaction's on the clean face, each from its own reactants apart, in its own cell and at its own best site, which needn't be the same one", "eV": {"r²SCAN+rVV10": 0.79, "HSE06-D3(BJ)": 0.75, "optB88-vdW": 0.63, "rev-vdW-DF2": 0.71, "ωB97M-V": 0.69}, "agreement": "The slab's 5 methods with dispersion agree on the sign, and span 0.16 eV, or 20% of r²SCAN+rVV10's value."}, {"quantity": "reaction energy with all the products on the surface, from the layer and the gas apart", "eV": {"r²SCAN+rVV10": -0.16, "HSE06-D3(BJ)": -0.2, "optB88-vdW": -0.28, "rev-vdW-DF2": 0.04, "ωB97M-V": -0.33}, "agreement": "The slab's 5 methods with dispersion disagree on the sign, and span 0.37 eV, or 231% of r²SCAN+rVV10's value."}, {"quantity": "reaction energy with its last product in the gas, from the layer and the gas apart", "eV": {"r²SCAN+rVV10": 0.08, "HSE06-D3(BJ)": -0.03, "optB88-vdW": -0.08, "rev-vdW-DF2": 0.18, "ωB97M-V": -0.09}, "agreement": "The slab's 5 methods with dispersion disagree on the sign, and span 0.27 eV, about a value near zero."}], "states": [{"state": "the reaction's top", "energy_eV": 0.06, "lengths_Å": {"H98–Cl167": 1.42, "Hf165–O97": 2.11, "O97–H98": 1.43, "Hf165–Cl167": 2.71}, "height_of_its_Hf_above_the_undisturbed_layer's_highest_heavy_atom_Å": -1.8, "bonded_neighbours_Å": {"O97": "Si79 1.63, Hf165 2.11", "H98": "Cl167 1.42", "Hf165": "O97 2.11, O80 2.48, Cl169 2.32, Cl166 2.32, Cl168 2.32, Cl167 2.71", "Cl167": "H98 1.42, Hf165 2.71"}, "bader_charges_e": {"O97": -1.48, "H98": 0.48, "Hf165": 2.5, "Cl167": -0.51}, "gap_eV": {"r²SCAN+rVV10": 3.83, "HSE06-D3(BJ)": 4.8}, "dipole_e_Å": -0.59}, {"state": "the products on the surface", "energy_eV": -0.16, "lengths_Å": {"H98–Cl167": 1.32, "Hf165–O97": 2.01, "O97–H98": 2.53, "Hf165–Cl167": 2.83}, "height_of_its_Hf_above_the_undisturbed_layer's_highest_heavy_atom_Å": -1.9, "bonded_neighbours_Å": {"O97": "Si79 1.60, Hf165 2.01", "H98": "Cl167 1.32", "Hf165": "O97 2.01, O80 2.50, Cl166 2.32, Cl169 2.33, Cl168 2.35, Cl167 2.83", "Cl167": "H98 1.32, Hf165 2.83"}, "bader_charges_e": {"O97": -1.5, "H98": 0.4, "Hf165": 2.5, "Cl167": -0.39}, "gap_eV": {"r²SCAN+rVV10": 3.99, "HSE06-D3(BJ)": 4.97}, "dipole_e_Å": -0.57}, {"state": "the surface without what leaves", "energy_eV": 0.08, "lengths_Å": {"Hf165–O97": 1.98}, "height_of_its_Hf_above_the_undisturbed_layer's_highest_heavy_atom_Å": -1.8, "bonded_neighbours_Å": {"O97": "Si79 1.61, Hf165 1.98", "Hf165": "O97 1.98, O80 2.42, Cl166 2.31, Cl169 2.32, Cl168 2.35"}, "bader_charges_e": {"O97": -1.48, "Hf165": 2.5}, "gap_eV": {"r²SCAN+rVV10": 3.98, "HSE06-D3(BJ)": 4.95}, "dipole_e_Å": -0.55}], "positions_Å": {"the reaction's top": "Si79 11.24 6.59 14.93; O80 12.17 7.89 15.44; O97 11.45 5.70 16.27; H98 10.37 5.81 17.21; Hf165 12.55 6.84 17.66; Cl166 14.68 6.71 16.75; Cl167 9.97 6.46 18.41; Cl168 12.46 9.01 18.48; Cl169 13.08 5.61 19.55"}}, {"sort": "an attack across the Si–O bond that anchors the inhibitor", "equation": "O–[C₆H₁₅Si]* + HfCl₄ → O–HfCl₃* + [C₆H₁₅Si]Cl"}], "rates": {"celsius": [150, 250, 350], "gas_pressure_Pa": 10, "log10_collisions_with_a_site_per_second": [4.2, 4.1, 4.1], "the_whole_molecule": {"vibrations": "estimated", "entropy_of_adsorption_J_per_mol_K_at_250_C_and_1_bar": -189, "desorption": {"log10_prefactor_per_second_at_250_C": 17.7, "arrhenius_activation_energy_eV_at_250_C": {"r²SCAN+rVV10": 0.79, "rev-vdW-DF2": 0.53, "optB88-vdW": 0.88, "HSE06-D3(BJ)": 0.85, "ωB97M-V": 0.97}, "log10_rate_constant_per_second": {"r²SCAN+rVV10": [8.4, 10.2, 11.4], "rev-vdW-DF2": [11.4, 12.6, "at once"], "optB88-vdW": [7.3, 9.3, 10.6], "HSE06-D3(BJ)": [7.6, 9.6, 10.9], "ωB97M-V": [6.2, 8.4, 9.9], "spread": [5.2, 4.2, null]}}, "log10_share_of_sites_taken_if_it_did_not_react": {"r²SCAN+rVV10": [-4.2, -6.1, -7.3], "rev-vdW-DF2": [-7.2, -8.5, -9.3], "optB88-vdW": [-3.1, -5.2, -6.6], "HSE06-D3(BJ)": [-3.5, -5.5, -6.8], "ωB97M-V": [-2.0, -4.3, -5.8], "spread": [5.2, 4.2, 3.5]}}, "reactions": [{"equation": "O–H* + HfCl₄ → O–HfCl₃* + HCl", "vibrations": "calculated and from the clean face and estimated", "over_its_transition_state_from_the_bound_molecule": {"log10_prefactor_per_second_at_250_C": 13.1, "arrhenius_activation_energy_eV_at_250_C": {"r²SCAN+rVV10": 0.82, "rev-vdW-DF2": 0.75, "optB88-vdW": 0.79, "HSE06-D3(BJ)": 0.84, "ωB97M-V": 0.92}, "log10_rate_constant_per_second": {"r²SCAN+rVV10": [3.3, 5.2, 6.5], "rev-vdW-DF2": [4.1, 5.8, 7.0], "optB88-vdW": [3.7, 5.5, 6.7], "HSE06-D3(BJ)": [3.1, 5.0, 6.3], "ωB97M-V": [2.1, 4.2, 5.6], "spread": [2.0, 1.6, 1.4]}}, "log10_reverse_rate_constant_per_second": {"r²SCAN+rVV10": [10.9, 11.3, 11.5], "rev-vdW-DF2": [11.1, 11.4, 11.7], "optB88-vdW": [10.9, 11.3, 11.5], "HSE06-D3(BJ)": [10.9, 11.2, 11.5], "ωB97M-V": [9.8, 10.4, 10.8], "spread": [1.3, 1.0, 0.9]}, "desorption_of_its_by_product": "at once", "log10_chance_that_a_colliding_molecule_reacts_before_it_leaves": {"r²SCAN+rVV10": [-5.0, -5.0, -4.9], "rev-vdW-DF2": [-7.2, -6.8, -6.4], "optB88-vdW": [-3.6, -3.8, -3.9], "HSE06-D3(BJ)": [-4.5, -4.6, -4.6], "ωB97M-V": [-4.1, -4.2, -4.2], "spread": [3.6, 3.0, 2.5]}, "log10_rate_per_site_per_second_if_it_were_the_only_reaction": {"r²SCAN+rVV10": [-0.9, -0.9, -0.8], "rev-vdW-DF2": [-3.1, -2.6, -2.3], "optB88-vdW": [0.6, 0.3, 0.2], "HSE06-D3(BJ)": [-0.4, -0.5, -0.5], "ωB97M-V": [0.1, -0.1, -0.2], "spread": [3.7, 2.9, 2.5]}}, {"equation": "O–[C₆H₁₅Si]* + HfCl₄ → O–HfCl₃* + [C₆H₁₅Si]Cl, where the inhibitor's group is in square brackets", "vibrations": "estimated", "over_its_transition_state_from_the_bound_molecule": {"log10_prefactor_per_second_at_250_C": 13.1, "log10_rate_constant_per_second": {"r²SCAN+rVV10": [-15.9, -10.4, -6.6], "rev-vdW-DF2": [-15.7, -10.2, -6.5], "optB88-vdW": [-15.8, -10.3, -6.5], "HSE06-D3(BJ)": [-16.7, -11.0, -7.1], "ωB97M-V": [-14.3, -9.0, -5.5], "spread": [2.4, 2.0, 1.6]}}, "log10_rate_per_site_per_second_if_it_were_the_only_reaction": {"r²SCAN+rVV10": [-20.1, -16.4, -13.9], "rev-vdW-DF2": [-22.9, -18.7, -15.8], "optB88-vdW": [-18.9, -15.5, -13.1], "HSE06-D3(BJ)": [-20.2, -16.5, -13.9], "ωB97M-V": [-16.3, -13.3, -11.3], "spread": [6.6, 5.4, 4.5]}}]}}, "on_the_layer_with_one_molecule_missing": {"the_layer_alone": {"room_above_the_roomiest_site_Å": 4.5, "gap_eV": {"r²SCAN+rVV10": 4.8, "HSE06-D3(BJ)": 5.66}, "band_edges_from_the_vacuum_eV": {"r²SCAN+rVV10": {"highest_filled": -6.42, "lowest_empty": -1.62}, "HSE06-D3(BJ)": {"highest_filled": -7.03, "lowest_empty": -1.37}}, "dipole_e_Å": -0.25}, "binding": {"value": {"quantity": "adsorption energy of the whole precursor, which is negative where it binds", "eV": {"r²SCAN+rVV10": -1.16, "HSE06-D3(BJ)": -1.26, "optB88-vdW": -1.19, "rev-vdW-DF2": -0.85, "ωB97M-V": -1.32}, "agreement": "The slab's 5 methods with dispersion agree on the sign, and span 0.47 eV, or 41% of r²SCAN+rVV10's value."}, "held_by": "bonding of its Hf to the face's O and hydrogen bonding of its Cl to the face's H", "shortest_distances_Å": {"its Cl to the face's H": 2.25, "its Hf to the face's O": 2.36}, "height_of_its_Hf_above_the_undisturbed_layer's_highest_heavy_atom_Å": -2.6, "bader_charge_of_the_bound_molecule_e": -0.03}, "reactions": [{"sort": "exchange of its Cl with the face's O–H", "equation": "O–H* + HfCl₄ → O–HfCl₃* + HCl", "outcome": "DFT converged a saddle, which in the learned potential leads from the whole precursor to the products. On the way in between the inhibitors, the potential found no hump that lay above both its own top of the reaction and a level 1.1 eV under the gas.", "values": [{"quantity": "energy of the saddle, from the layer and the gas apart", "eV": {"r²SCAN+rVV10": -0.61, "HSE06-D3(BJ)": -0.67, "optB88-vdW": -0.64, "rev-vdW-DF2": -0.33, "ωB97M-V": -0.69}, "agreement": "The slab's 5 methods with dispersion agree on the sign, and span 0.36 eV, or 59% of r²SCAN+rVV10's value."}, {"quantity": "barrier, from the bound precursor to the saddle", "eV": {"r²SCAN+rVV10": 0.55, "HSE06-D3(BJ)": 0.59, "optB88-vdW": 0.55, "rev-vdW-DF2": 0.52, "ωB97M-V": 0.63}, "agreement": "The slab's 5 methods with dispersion span 0.11 eV, or 20% of r²SCAN+rVV10's value."}, {"quantity": "that top less the same reaction's on the clean face, each from its own reactants apart, in its own cell and at its own best site, which needn't be the same one", "eV": {"r²SCAN+rVV10": 0.12, "HSE06-D3(BJ)": 0.06, "optB88-vdW": 0.05, "rev-vdW-DF2": 0.14, "ωB97M-V": 0.03}, "agreement": "The slab's 5 methods with dispersion agree on the sign, and span 0.11 eV, or 92% of r²SCAN+rVV10's value."}, {"quantity": "reaction energy with all the products on the surface, from the layer and the gas apart", "eV": {"r²SCAN+rVV10": -0.74, "HSE06-D3(BJ)": -0.83, "optB88-vdW": -0.8, "rev-vdW-DF2": -0.47, "ωB97M-V": -0.92}, "agreement": "The slab's 5 methods with dispersion agree on the sign, and span 0.45 eV, or 61% of r²SCAN+rVV10's value."}, {"quantity": "reaction energy with its last product in the gas, from the layer and the gas apart", "eV": {"r²SCAN+rVV10": -0.46, "HSE06-D3(BJ)": -0.58, "optB88-vdW": -0.55, "rev-vdW-DF2": -0.3, "ωB97M-V": -0.61}, "agreement": "The slab's 5 methods with dispersion agree on the sign, and span 0.31 eV, or 67% of r²SCAN+rVV10's value."}], "states": [{"state": "the reaction's top", "energy_eV": -0.61, "lengths_Å": {"H94–Cl146": 1.37, "Hf144–O93": 2.06, "O93–H94": 1.5, "Hf144–Cl146": 2.81}, "height_of_its_Hf_above_the_undisturbed_layer's_highest_heavy_atom_Å": -2.8, "bonded_neighbours_Å": {"O93": "Si72 1.62, Hf144 2.06", "H94": "Cl146 1.37", "Hf144": "O93 2.06, O90 2.34, Cl145 2.32, Cl147 2.33, Cl148 2.36, Cl146 2.81", "Cl146": "H94 1.37, Hf144 2.81"}, "bader_charges_e": {"O93": -1.5, "H94": 0.46, "Hf144": 2.54, "Cl146": -0.47}, "gap_eV": {"r²SCAN+rVV10": 3.95, "HSE06-D3(BJ)": 4.95}, "dipole_e_Å": -0.72}, {"state": "the products on the surface", "energy_eV": -0.74, "lengths_Å": {"H94–Cl146": 1.29, "Hf144–O93": 1.97, "O93–H94": 3.93, "Hf144–Cl146": 2.93}, "height_of_its_Hf_above_the_undisturbed_layer's_highest_heavy_atom_Å": -2.8, "bonded_neighbours_Å": {"O93": "Si72 1.61, Hf144 1.97", "H94": "Cl146 1.29", "Hf144": "O93 1.97, O90 2.36, Cl145 2.33, Cl147 2.34, Cl148 2.40, Cl146 2.93", "Cl146": "H94 1.29, Hf144 2.93"}, "bader_charges_e": {"O93": -1.5, "H94": 0.35, "Hf144": 2.55, "Cl146": -0.32}, "gap_eV": {"r²SCAN+rVV10": 4.07, "HSE06-D3(BJ)": 5.06}, "dipole_e_Å": -0.69}, {"state": "the surface without what leaves", "energy_eV": -0.46, "lengths_Å": {"Hf144–O93": 1.95}, "height_of_its_Hf_above_the_undisturbed_layer's_highest_heavy_atom_Å": -2.9, "bonded_neighbours_Å": {"O93": "Si72 1.62, Hf144 1.95", "Hf144": "O93 1.95, O90 2.38, Cl147 2.34, Cl148 2.34, Cl145 2.34"}, "bader_charges_e": {"O93": -1.48, "Hf144": 2.53}, "gap_eV": {"r²SCAN+rVV10": 4.12, "HSE06-D3(BJ)": 5.1}, "dipole_e_Å": -0.64}], "positions_Å": {"the reaction's top": "Si72 8.32 6.31 14.68; O90 7.04 10.19 14.79; O93 7.29 7.36 15.37; H94 5.80 7.33 15.51; Hf144 7.32 8.90 16.73; Cl145 9.52 9.66 16.69; Cl146 4.74 7.97 16.13; Cl147 7.45 7.52 18.60; Cl148 6.17 10.69 17.74"}}, {"sort": "an attack across the Si–O bond that anchors the inhibitor", "equation": "O–[C₆H₁₅Si]* + HfCl₄ → O–HfCl₃* + [C₆H₁₅Si]Cl", "outcome": "DFT converged a saddle, which in the learned potential leads from the whole precursor to the products. On the way in between the inhibitors, the potential found no hump that lay above both its own top of the reaction and a level 1.1 eV under the gas.", "values": [{"quantity": "energy of the saddle, from the layer and the gas apart", "eV": {"r²SCAN+rVV10": 1.1, "HSE06-D3(BJ)": 1.05, "optB88-vdW": 0.82, "rev-vdW-DF2": 1.15, "ωB97M-V": 0.9}, "agreement": "The slab's 5 methods with dispersion agree on the sign, and span 0.33 eV, or 30% of r²SCAN+rVV10's value."}, {"quantity": "barrier, from the bound precursor to the saddle", "eV": {"r²SCAN+rVV10": 2.26, "HSE06-D3(BJ)": 2.31, "optB88-vdW": 2.0, "rev-vdW-DF2": 2.0, "ωB97M-V": 2.22}, "agreement": "The slab's 5 methods with dispersion span 0.31 eV, or 14% of r²SCAN+rVV10's value."}, {"quantity": "reaction energy with all the products on the surface, from the layer and the gas apart", "eV": {"r²SCAN+rVV10": -0.28, "HSE06-D3(BJ)": -0.4, "optB88-vdW": -0.46, "rev-vdW-DF2": -0.13, "ωB97M-V": -0.42}, "agreement": "The slab's 5 methods with dispersion agree on the sign, and span 0.33 eV, or 118% of r²SCAN+rVV10's value."}, {"quantity": "reaction energy with its last product in the gas, from the layer and the gas apart", "eV": {"r²SCAN+rVV10": 0.25, "HSE06-D3(BJ)": 0.18, "optB88-vdW": 0.32, "rev-vdW-DF2": 0.25, "ωB97M-V": 0.24}, "agreement": "The slab's 5 methods with dispersion agree on the sign, and span 0.14 eV, or 56% of r²SCAN+rVV10's value."}], "states": [{"state": "the reaction's top", "energy_eV": 1.1, "lengths_Å": {"Si122–Cl145": 2.76, "Hf144–O97": 2.18, "Si122–O97": 2.43, "Hf144–Cl145": 2.44}, "height_of_its_Hf_above_the_undisturbed_layer's_highest_heavy_atom_Å": -1.4, "bonded_neighbours_Å": {"O97": "Si74 1.64, Hf144 2.18", "Si122": "C123 1.85, C127 1.85, C132 1.90", "Hf144": "O97 2.18, Cl148 2.31, Cl147 2.34, Cl146 2.36, Cl145 2.44", "Cl145": "Hf144 2.44"}, "bader_charges_e": {"O97": -1.55, "Si122": 2.75, "Hf144": 2.48, "Cl145": -0.65}, "gap_eV": {"r²SCAN+rVV10": 3.65, "HSE06-D3(BJ)": 4.53}, "dipole_e_Å": -0.85}, {"state": "the products on the surface", "energy_eV": -0.28, "lengths_Å": {"Si122–Cl145": 2.18, "Hf144–O97": 2.02, "Si122–O97": 3.8, "Hf144–Cl145": 2.68}, "height_of_its_Hf_above_the_undisturbed_layer's_highest_heavy_atom_Å": -1.5, "bonded_neighbours_Å": {"O97": "Si74 1.61, Hf144 2.02", "Si122": "C123 1.84, C127 1.85, C132 1.88, Cl145 2.18", "Hf144": "O97 2.02, Cl148 2.31, Cl146 2.32, Cl147 2.37, Cl145 2.68", "Cl145": "Si122 2.18, Hf144 2.68"}, "bader_charges_e": {"O97": -1.52, "Si122": 2.89, "Hf144": 2.5, "Cl145": -0.76}, "gap_eV": {"r²SCAN+rVV10": 3.93, "HSE06-D3(BJ)": 4.9}, "dipole_e_Å": -0.73}, {"state": "the surface without what leaves", "energy_eV": 0.25, "lengths_Å": {"Hf144–O97": 1.98}, "height_of_its_Hf_above_the_undisturbed_layer's_highest_heavy_atom_Å": -2.6, "bonded_neighbours_Å": {"O97": "Si74 1.62, Hf144 1.98", "Hf144": "O97 1.98, O77 2.49, Cl146 2.31, Cl148 2.33, Cl147 2.33"}, "bader_charges_e": {"O97": -1.48, "Hf144": 2.5}, "gap_eV": {"r²SCAN+rVV10": 4.08, "HSE06-D3(BJ)": 5.04}, "dipole_e_Å": -0.64}]}], "rates": {"celsius": [150, 250, 350], "gas_pressure_Pa": 10, "log10_collisions_with_a_site_per_second": [4.2, 4.1, 4.1], "the_whole_molecule": {"vibrations": "estimated", "entropy_of_adsorption_J_per_mol_K_at_250_C_and_1_bar": -194, "desorption": {"log10_prefactor_per_second_at_250_C": 18.0, "arrhenius_activation_energy_eV_at_250_C": {"r²SCAN+rVV10": 1.16, "rev-vdW-DF2": 0.84, "optB88-vdW": 1.18, "HSE06-D3(BJ)": 1.25, "ωB97M-V": 1.31}, "log10_rate_constant_per_second": {"r²SCAN+rVV10": [4.3, 6.9, 8.7], "rev-vdW-DF2": [8.0, 9.9, 11.2], "optB88-vdW": [4.0, 6.7, 8.5], "HSE06-D3(BJ)": [3.1, 6.0, 7.9], "ωB97M-V": [2.4, 5.4, 7.5], "spread": [5.6, 4.5, 3.7]}}, "log10_share_of_sites_taken_if_it_did_not_react": {"r²SCAN+rVV10": [-0.4, -2.8, -4.6], "rev-vdW-DF2": [-3.8, -5.8, -7.1], "optB88-vdW": [-0.2, -2.5, -4.4], "HSE06-D3(BJ)": [0.0, -1.9, -3.8], "ωB97M-V": [0.0, -1.4, -3.4], "spread": [3.8, 4.4, 3.7]}}, "reactions": [{"equation": "O–H* + HfCl₄ → O–HfCl₃* + HCl", "vibrations": "calculated and from the clean face and estimated", "over_its_transition_state_from_the_bound_molecule": {"log10_prefactor_per_second_at_250_C": 13.1, "arrhenius_activation_energy_eV_at_250_C": {"r²SCAN+rVV10": 0.54, "rev-vdW-DF2": 0.51, "optB88-vdW": 0.54, "HSE06-D3(BJ)": 0.58, "ωB97M-V": 0.62}, "log10_rate_constant_per_second": {"r²SCAN+rVV10": [6.7, 7.9, 8.7], "rev-vdW-DF2": [7.0, 8.2, 9.0], "optB88-vdW": [6.7, 7.9, 8.8], "HSE06-D3(BJ)": [6.2, 7.5, 8.4], "ωB97M-V": [5.7, 7.1, 8.1], "spread": [1.3, 1.1, 0.9]}}, "log10_reverse_rate_constant_per_second": {"r²SCAN+rVV10": [11.4, 11.6, 11.7], "rev-vdW-DF2": [11.3, 11.5, 11.7], "optB88-vdW": [11.0, 11.3, 11.5], "HSE06-D3(BJ)": [11.1, 11.4, 11.6], "ωB97M-V": [10.1, 10.6, 10.9], "spread": [1.3, 1.0, 0.8]}, "desorption_of_its_by_product": {"log10_rate_constant_per_second": {"r²SCAN+rVV10": ["at once", "at once", "at once"], "rev-vdW-DF2": ["at once", "at once", "at once"], "optB88-vdW": ["at once", "at once", "at once"], "HSE06-D3(BJ)": ["at once", "at once", "at once"], "ωB97M-V": [12.9, "at once", "at once"]}}, "log10_chance_that_a_colliding_molecule_reacts_before_it_leaves": {"r²SCAN+rVV10": [0.0, 0.0, -0.3], "rev-vdW-DF2": [-1.0, -1.8, -2.3], "optB88-vdW": [0.0, 0.0, -0.2], "HSE06-D3(BJ)": [0.0, 0.0, -0.1], "ωB97M-V": [0.0, 0.0, -0.1], "spread": [1.0, 1.8, 2.2]}, "log10_rate_per_site_per_second_if_it_were_the_only_reaction": {"r²SCAN+rVV10": [4.2, 4.1, 3.8], "rev-vdW-DF2": [3.1, 2.3, 1.8], "optB88-vdW": [4.2, 4.1, 3.9], "HSE06-D3(BJ)": [4.2, 4.1, 4.0], "ωB97M-V": [4.1, 4.1, 4.0], "spread": [1.1, 1.8, 2.2]}}, {"equation": "O–[C₆H₁₅Si]* + HfCl₄ → O–HfCl₃* + [C₆H₁₅Si]Cl, where the inhibitor's group is in square brackets", "vibrations": "estimated", "over_its_transition_state_from_the_bound_molecule": {"log10_prefactor_per_second_at_250_C": 13.1, "log10_rate_constant_per_second": {"r²SCAN+rVV10": [-14.4, -9.1, -5.6], "rev-vdW-DF2": [-11.2, -6.6, -3.4], "optB88-vdW": [-11.3, -6.6, -3.5], "HSE06-D3(BJ)": [-14.9, -9.6, -5.9], "ωB97M-V": [-13.8, -8.7, -5.2], "spread": [3.7, 3.0, 2.5]}}, "log10_rate_per_site_per_second_if_it_were_the_only_reaction": {"r²SCAN+rVV10": [-14.7, -11.9, -10.2], "rev-vdW-DF2": [-15.0, -12.4, -10.5], "optB88-vdW": [-11.5, -9.2, -7.9], "HSE06-D3(BJ)": [-14.9, -11.4, -9.7], "ωB97M-V": [-13.8, -10.0, -8.6], "spread": [3.5, 3.2, 2.6]}}]}}, "run_times": ["annealing of the layer with the learned potential PET-MAD and D3(BJ), 2 runs (143 to 164 atoms): 530 to 582 s each on 16 vCPUs (AMD EPYC).", "search for the precursor's poses on the layer with the learned potential PET-MAD and D3(BJ), 2 runs (148 to 169 atoms): 758 to 1,016 s each on 16 vCPUs (Intel Xeon).", "search for the precursor's reaction in the layer with the learned potential PET-MAD and D3(BJ), 4 runs (148 to 169 atoms): 1,670 to 2,820 s each on 16 vCPUs (Intel Xeon).", "r²SCAN+rVV10 relaxation of a molecule in the DFT code, with the learned potential PET-MAD choosing the steps, 4 runs (2 to 23 atoms): 15 to 179 s each on 8 vCPUs (AMD EPYC, Intel Xeon).", "r²SCAN+rVV10 single point of a molecule in the DFT code, with a search for lower electronic states, 4 runs (2 to 23 atoms): 16 to 151 s each on 8 vCPUs (AMD EPYC, Intel Xeon).", "r²SCAN+rVV10 relaxation, with the learned potential PET-MAD choosing the steps, 16 runs (125 to 169 atoms): 25 to 250 s each on 16 vCPUs (AMD EPYC, Intel Xeon).", "anneals by molecular dynamics, and relaxations with a learned potential, and not DFT, 6 runs (148 to 169 atoms): 119 to 147 s each on one shared H100.", "r²SCAN+rVV10 single point, with a search for lower electronic states, 16 runs (125 to 169 atoms): 53 to 407 s each on 16 vCPUs (AMD EPYC, Intel Xeon).", "r²SCAN+rVV10 search for a saddle in the DFT code, with the learned potential PET-MAD choosing the steps, 6 runs (148 to 169 atoms): 89 to 345 s each on 16 vCPUs (AMD EPYC, Intel Xeon).", "rev-vdW-DF2 single point, with a search for lower electronic states, 2 runs (143 to 164 atoms): 43 to 49 s each on 16 vCPUs (AMD EPYC).", "optB88-vdW single point, with a search for lower electronic states, 2 runs (143 to 164 atoms): 88 to 105 s each on 16 vCPUs (AMD EPYC, Intel Xeon).", "HSE06-D3(BJ) single point, with a search for lower electronic states, 2 runs (143 to 164 atoms): 620 to 638 s each on 16 vCPUs (Intel Xeon).", "ωB97M-V single point, with a search for lower electronic states, 2 runs (143 to 164 atoms): 509 to 1,139 s each on 16 vCPUs (AMD EPYC, Intel Xeon).", "rev-vdW-DF2 single point of a molecule in the DFT code, with a search for lower electronic states, 4 runs (2 to 23 atoms): 15 to 119 s each on 8 vCPUs (AMD EPYC, Intel Xeon).", "optB88-vdW single point of a molecule in the DFT code, with a search for lower electronic states, 4 runs (2 to 23 atoms): 11 to 193 s each on 8 vCPUs (AMD EPYC, Intel Xeon).", "HSE06-D3(BJ) single point of a molecule in the DFT code, with a search for lower electronic states, 2 runs (2 to 5 atoms): 14 to 31 s each on 8 vCPUs (AMD EPYC).", "ωB97M-V single point of a molecule in the DFT code, with a search for lower electronic states, 2 runs (2 to 5 atoms): 35 to 54 s each on 8 vCPUs (AMD EPYC).", "HSE06-D3(BJ) single point of a molecule in the DFT code, with a search for lower electronic states, 2 runs (23 atoms): 81 to 85 s each on 16 vCPUs (Intel Xeon).", "ωB97M-V single point of a molecule in the DFT code, with a search for lower electronic states, 2 runs (23 atoms): 156 to 286 s each on 16 vCPUs (Intel Xeon).", "rev-vdW-DF2 single points on 7 structures in the DFT code, with a search for lower electronic states, 2 runs (148 to 169 atoms): 643 to 1,240 s each on 16 vCPUs (AMD EPYC, Intel Xeon).", "optB88-vdW single points on 7 structures in the DFT code, with a search for lower electronic states, 2 runs (148 to 169 atoms): 321 to 888 s each on 16 vCPUs (AMD EPYC, Intel Xeon).", "HSE06-D3(BJ) single points on 7 structures in the DFT code, with a search for lower electronic states, 2 runs (148 to 169 atoms): 1,222 to 3,019 s each on 16 vCPUs (AMD EPYC, Intel Xeon).", "ωB97M-V single points on 7 structures in the DFT code, with a search for lower electronic states, 2 runs (148 to 169 atoms): 6,243 to 19,850 s each on 16 vCPUs (AMD EPYC, Intel Xeon).", "r²SCAN+rVV10 force constants by finite differences in the DFT code, 4 runs (143 to 169 atoms): 301 to 1,346 s each on 16 vCPUs (AMD EPYC, Intel Xeon).", "r²SCAN+rVV10 force constants by finite differences in the DFT code (5 atoms): 127 s on 8 vCPUs (AMD EPYC)."]}